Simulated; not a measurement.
{"formula": "BaWO4", "space_group": "P2_1/m", "property": "spin–orbit splittings at the band edges", "method": {"name": "r²SCAN with spin–orbit coupling", "program": "dft", "known_error": "In our tests on 11 semiconductors with no atom heavier than tellurium, r²SCAN's split-off energies were typically 5% under the measured ones (in Carrier and Wei, arXiv:cond-mat/0403409), while its gaps are usually too narrow, and its spin splittings have had only one test against measurement (Sakano et al., arXiv:1205.3005)."}, "notes": ["The bands, and so the gap, were made self-consistent with spin–orbit coupling, with no atom moved.", "The crystal has an inversion, which with time reversal keeps every level twofold, so no band's spins are split.", "The remaining notes are on the crystal's structure and ground state.", "The gap in r²SCAN is typically 20 to 30% too narrow, by our tests."], "structure": {"cell": {"a": 4.336, "b": 5.689, "c": 7.541, "beta": 105.26}, "sites": [["Ba", "2e", 0.3186, 0.25, 0.6908], ["W", "2e", 0.1696, 0.25, 0.1836], ["O", "2a", 0, 0, 0], ["O", "2e", 0.5718, 0.25, 0.167], ["O", "4f", 0.1888, 0.0237, 0.3563]], "relaxed_in": "r²SCAN", "starting_structure": "a calculated one from the Materials Project"}, "values": {"r²SCAN_gap_without_the_coupling_eV": 2.91, "r²SCAN_gap_with_the_coupling_eV": 2.83, "valence_top_at": "Γ", "conduction_bottom_at": "Γ", "valence_spin_splitting_meV": 0, "valence_spin_splitting_coefficient_α_eV_Å": 0, "conduction_spin_splitting_meV": 0, "conduction_spin_splitting_coefficient_α_eV_Å": 0}, "ground_state": {"method": "r²SCAN", "program": "dft", "energy_above_hull_meV_per_atom": 85, "magnetic_order": "none"}, "notes_on_the_results": {"notes": ["Without the coupling, the conduction edge at Γ has three levels within 417 meV. With it, the second pair of levels there lies 351 meV higher than the first, and the third 715 meV higher. The closest fit to one threefold level has a split-off energy of 451 meV, with the reverse of the coupling's sign in p orbitals. That doesn't count as a value, since levels so far apart may be unrelated, and fit by chance.", "Without the coupling, the valence edge isn't a threefold level that lies clear of the other bands, so it gets no split-off energy.", "The remaining notes are on the crystal's structure and ground state.", "The crystal lies 85 meV per atom above another structure of this formula, one from the Materials Project in space group I4_1/a."]}, "run_times": {"this_property": ["r²SCAN+SOC single point with band energies (12 atoms, 48 k-points, with a search for the band edges over many further k-points): 17 s on 16 vCPUs (AMD EPYC)."]}}